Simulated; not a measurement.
{"formula": "BaGa2Si2O8", "space_group": "C2/c", "property": "point defect", "of": {"defect": "Ba vacancy"}, "method": {"name": "r²SCAN supercell at one k-point, searched from several starting structures in PBEsol, corrected for its size, and set against HSE06's band edges", "program": "VASP 6.6.1, with our DFT code for the band edges and the permittivity, and pydefect 0.10.1 for the correction", "known_error": "This sort of defect wasn't checked systematically, but donors' levels deeper than 0.1 eV were 0.4 eV from measured ones on average, and anion vacancies' 0.6 eV; formation energies were 0.5 eV off for Schottky and Frenkel pairs, nearly all in halides, and a like calculation of neutral oxygen vacancies was 0.8 eV off."}, "notes": ["Charges from +2 to −2 were calculated, in a supercell of 104 atoms whose images lie 12.0 Å apart. There, at one mean-value k-point, away from Γ, VASP relaxed 48 defect structures with PBEsol, and then, with r²SCAN, the best at each charge that the defect held. A relaxation stops, often at its first step in the second functional, once it is predicted to gain under 4 meV more in the first or 8 meV in the second, and that gain is counted. One that runs out of steps may have up to 50 meV left. The size correction (after Kumagai and Oba) uses a static permittivity of 6.3 to 9.7 by axis.", "The remaining notes are on the crystal's structure and ground state.", "A real form can lie above another if it is made at high pressure or temperature. DFT can also misrank two forms, as r²SCAN puts rutile above anatase, and hcp Co above bcc.", "The gap in r²SCAN is typically 20 to 30% too narrow, by our tests."], "caution": "Some of these results are doubtful; see the notes after them.", "structure": {"cell": {"a": 13.497, "b": 13.243, "c": 8.75, "beta": 100.86}, "sites": [["Ba", "8f", 0.1861, 0.2499, 0.2157], ["Ga", "8f", 0.0762, 0.1239, 0.534], ["Ga", "8f", 0.1301, 0.434, 0.886], ["Si", "8f", 0.0766, 0.3621, 0.5204], ["Si", "8f", 0.1444, 0.0706, 0.9046], ["O", "8f", 0.0447, 0.3676, 0.9917], ["O", "8f", 0.0604, 0.1172, 0.9967], ["O", "8f", 0.1072, 0.2496, 0.4689], ["O", "8f", 0.1159, 0.4308, 0.3894], ["O", "8f", 0.1353, 0.051, 0.3984], ["O", "8f", 0.1376, 0.3838, 0.6951], ["O", "8f", 0.1425, 0.1187, 0.7341], ["O", "8f", 0.2499, 0.1159, 0.0043]], "relaxed_in": "r²SCAN", "starting_structure": "a measured one from the Crystallography Open Database"}, "values": {"stable_charges": null, "transition_levels": null, "formation_energy_with_fermi_level_at_valence_band_top_eV": null, "formation_energy_with_fermi_level_in_mid_gap_eV": null}, "ground_state": {"method": "r²SCAN", "program": "our DFT code", "energy_above_hull_meV_per_atom": 10, "magnetic_order": "none"}, "notes_on_the_results": {"notes": ["The band edges are HSE06's, by our DFT code, 6.0 eV apart. Aligned by the mean electrostatic potential, HSE06's valence-band top lies 0.84 eV below r²SCAN's, and its conduction-band bottom 0.37 eV above r²SCAN's, whose gap is 4.80 eV with the supercell's settings. Unless it is said below, a deep level stays put while those edges move, so its depth changes by that edge's shift.", "The defect's levels aren't settled, since at a charge of +2 the whole cell rearranged.", "The study goes on without counting those runs of the defect, so none of the numbers below is settled. As the Fermi level rises through the gap, the defect's charge goes from 0 to −1, then −2. (0/−1) isn't settled: at a charge of 0, a further hole may well be held like the one before it, but this method can't show by how much. (−1/−2) lies 2.20 eV above the valence-band top and 3.80 eV below the conduction-band bottom: its hole traps itself on a pair of O that were 2.52 Å apart. That comes from the closed shell's own orbital, counted from the band edge, which avoids the self-interaction that spreads such a carrier. This level moves with that edge, so HSE06's shift is no part of its depth. It isn't known whether the defect can turn positive.", "At a charge of −2, its 8 nearest O (at first 2.63 to 3.08 Å away) move by up to 0.4 Å outwards. At a charge of −1 the defect has the trapped hole. It is shared by two O, which close from 2.52 to 2.28 Å and hold 54% and 39% of its orbital.", "Formation energy, not settled: 2.13 eV with the Fermi level in mid-gap (5.68 eV or less at the valence-band top and −3.87 eV at the conduction-band bottom), under the conditions of growth that favour the defect most, with a chemical potential, counted from the element at 0 K, of −6.47 eV for Ba, in equilibrium with O₂ gas at 1000 K and 1 bar, solid Ga₂O₃ from the Materials Project and solid SiO₂ from the Materials Project. Under the conditions that favour it least, it costs 3.10 eV more. Where the energy is below zero, the defect would form until it had moved the Fermi level.", "At a charge of −1 the defect can capture an electron from the conduction-band bottom, which frees 3.80 eV. Its luminescence isn't settled, since its levels aren't, so these numbers are only for information. The atoms then move, by 5.2 amu^½ Å in mass-weighted distance, and give 1.65 eV to phonons, so the emission peaks at 2.15 eV. Of that relaxation, 0.39 eV is the correction for the cell's size, mostly for the ions' polarisation beyond it. The motion and its forces are only those within the cell. By the forces that set off that motion, the phonons' mean energy is 69 meV, and so the Huang–Rhys factor is 24. That makes the band 0.80 eV wide at half its height in the cold, and 0.85 eV at 300 K. The two states' parabolas cross 0.70 eV up, which is the classical barrier to capture without light. Any error in HSE06's gap passes into these energies.", "At a charge of +2 and 0 at least one starting structure didn't settle, or rearranged the whole cell, and is left out. At a charge of 0 or above, the vacancy's holes can bond the anions around it in many ways. So further starting structures brought those anions together, or moved one towards the empty site. The most promising new structures, if any, were also relaxed in r²SCAN, and count where it finds them clearly lower. A still lower one isn't ruled out.", "These further numbers aren't settled. Another state at a charge of +2 isn't counted, since the whole cell rearranged. If it is counted, then by r²SCAN's own states, at +2, +1, 0, −1 and −2, without the trapped one, (+2/0) lies 0.79 eV above the valence-band top, (0/−2) lies 0.87 eV above the valence-band top and the metastable (0/−1) lies 1.10 eV above the valence-band top. A carrier in a wide orbital is counted from its band edge there, and moves with it from r²SCAN to HSE06. The energy of so spread a hole depends on the cell. At its one k-point, the perfect crystal's highest filled level lies 0.00 eV below the valence-band top.", "The remaining notes are on the crystal's structure and ground state.", "The crystal lies 10 meV per atom above another structure of this formula, one built by analogy with a form of BaAl₂Si₂O₈, in space group P2_1/c."]}, "run_times": {"this_property": ["Our DFT code, r²SCAN single point (52 atoms, 18 k-points): 15 s on 16 vCPUs (AMD EPYC).", "Our DFT code, HSE06 single point (52 atoms, 8 k-points): 4.4 min on 32 vCPUs (AMD EPYC).", "Our DFT code, r²SCAN single point with band energies (52 atoms, 30 k-points, bands at 4 k-points): 23 s on 16 vCPUs (AMD EPYC).", "Our DFT code, r²SCAN DFPT Γ-point phonons, permittivity and Born charges with their ground state (52 atoms, 18 k-points, further k-points of its own for the field's response): 5.2 min on 16 vCPUs (Intel Xeon).", "pydefect, finite-size charge corrections, 45 runs: 2 to 6 s each on 4 vCPUs, summing to 2.4 min.", "Its runs, timed or not, include those on the perfect crystal, and any on an element, but not those behind its hull of competing phases."]}}